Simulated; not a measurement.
{"formula": "AlTe", "space_group": "C2/m", "property": "orbital make-up of the electronic states", "method": {"name": "r²SCAN+rVV10, with Löwdin's projections of the states", "program": "our DFT code", "known_error": "In our tests on 61 crystals, our DFT code and VASP agreed within 0.05 eV on a centre and 1 point on a share nine times in ten, but another choice of orbitals often changes a share by 10 to 60% of itself, and typically moves a centre by 0.1 eV, or by 0.3 for an early metal's d and 0.7 for a metal's p."}, "notes": ["Our DFT code projects the states on free atoms' orbitals, made orthogonal by Löwdin's method, and our own script averages over energy, so counts and shares are approximate.", "A shell's centre is the mean energy of the middle 80% of its filled states, over all its element's atoms, and its marks are the means around their 10% and 90% points. Its count includes its share of the bonds, so a formally empty shell has one too.", "Energies are from the valence-band top, and states are counted down to −17 eV. A shell may have gaps between its marks, so its centre is a mean and needn't be a level. Weight in a distant band can pull a mark far out, and the centre too.", "The shares of the highest filled and the lowest empty state are means over any states that are degenerate with them. Those within 0.3 eV can differ, since a flatter band nearby can outweigh that state.", "The rest of the states lies in shells that aren't named, such as most elements' outer s, or in no orbital, as between the atoms.", "These states are calculated without spin–orbit coupling, which would split Te 5p.", "The remaining notes are on the crystal's structure and ground state.", "Without spin–orbit coupling, a narrow gap in r²SCAN+rVV10 of a compound of Sb, Te, Hg or Tl can be too wide as well as too narrow."], "values": {"filled_shells": {"Al 3p": {"electrons_per_atom": 1.8, "centre_eV": null, "lower_mark_eV": null, "upper_mark_eV": -1.4}, "Te 5s": {"electrons_per_atom": 1.7, "centre_eV": -11.44, "lower_mark_eV": -12.5, "upper_mark_eV": -6.6}, "Te 5p": {"electrons_per_atom": 4.4, "centre_eV": -3.05, "lower_mark_eV": -5.6, "upper_mark_eV": -1.5}}, "shares_within_0.3_eV_of_the_valence_band_top_percent": {"Te 5p": 68, "Al 3p": 20, "Te 5s": 1, "the rest": 12}, "shares_within_0.3_eV_of_the_conduction_band_bottom_percent": {"Al 3p": 51, "Te 5p": 17, "Te 5s": 8, "the rest": 25}, "shares_of_the_highest_filled_state_percent": {"Te 5p": 73, "Al 3p": 14, "the rest": 14}, "shares_of_the_lowest_empty_state_percent": {"Al 3p": 42, "Te 5p": 22, "Te 5s": 5, "the rest": 30}}, "structure": {"cell": {"a": 10.295, "b": 4.07, "c": 6.592, "beta": 102.91}, "sites": [["Al", "4i", 0.1136, 0, 0.4533], ["Te", "4i", 0.3283, 0, 0.7763]], "relaxed_in": "r²SCAN+rVV10", "starting_structure": "a calculated one from the Alexandria database"}, "ground_state": {"method": "r²SCAN+rVV10", "program": "our DFT code", "energy_above_hull_meV_per_atom": 66, "magnetic_order": "none"}, "notes_on_the_results": {"notes": ["Part of Al 3p lies far down, among the s bands, which pull its lower mark down to −11.8 eV, and can pull its centre too, which comes out at −4.35 eV, so neither is given as a value.", "The remaining notes are on the crystal's structure and ground state.", "The crystal's relaxation began in space group P-1 with 4 atoms in the primitive cell, and ended within 0.03 Å of the higher symmetry of space group C2/m.", "Another structure of this formula, one built by analogy with a form of GaTe, in space group C2/m too but with its atoms arranged differently, lies 63 meV per atom below the crystal."]}, "run_times": {"this_property": ["Our DFT code, r²SCAN+rVV10 single point with density of states (4 atoms, 140 k-points, 1,485-point k-mesh for the density of states): 19 s on 16 vCPUs (Intel Xeon)."]}}